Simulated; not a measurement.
{"formula": "RbY(SeO3)Cl2", "space_group": "P-1", "property": "Raman spectrum", "method": {"name": "harmonic modes at Γ, from force constants, Born charges and Raman tensors by perturbation theory in r²SCAN, with Placzek's formula for a powder's areas at 532 nm and 300 K, off resonance", "program": "The DFT code, with our own scripts for the modes, their symmetries and their areas", "known_error": "In our tests on 40 insulators, half of 110 measured Raman lines were met within 1.4%, and nine in ten within 7%; the line of largest area was the one that is measured strongest in 8 of 10 crystals (whose spectra we took from memory), and no efficiency was set against a measured one."}, "notes": ["Strongest means of largest area. Widths aren't calculated, and a narrow line may stand taller.", "Only a few kinds of bond are examined in naming a mode's motion, so it may also stretch others.", "Wavevectors q are in the reciprocal axes of the conventional cell.", "The remaining notes are on the crystal's structure and ground state.", "The gap in r²SCAN is typically 20 to 30% too narrow, by our tests."], "caution": "Some of these results are doubtful; see the notes after them.", "values": {"lines_allowed_by_symmetry": 24, "strongest_line_cm-1": 862, "strongest_line_percent_of_area": 34, "strongest_line_efficiency_1e-9_per_cm_per_sr": 110, "total_efficiency_1e-9_per_cm_per_sr": 320, "lines": [{"frequency_cm-1": 37, "symmetry": "Ag", "area_percent_of_strongest": null, "kinetic_energy_and_motion": "Rb 81%"}, {"frequency_cm-1": 55, "symmetry": "Ag", "area_percent_of_strongest": 2, "kinetic_energy_and_motion": "Rb 83%"}, {"frequency_cm-1": 61, "symmetry": "Ag", "area_percent_of_strongest": 29, "kinetic_energy_and_motion": "Cl 68%, O 15%"}, {"frequency_cm-1": 65, "symmetry": "Ag", "area_percent_of_strongest": 4, "kinetic_energy_and_motion": "Rb 56%, Se 15%"}, {"frequency_cm-1": 73, "symmetry": "Ag", "area_percent_of_strongest": 7, "kinetic_energy_and_motion": "Cl 63%"}, {"frequency_cm-1": 86, "symmetry": "Ag", "area_percent_of_strongest": 2, "kinetic_energy_and_motion": "Cl 44%, Se 28%"}, {"frequency_cm-1": 96, "symmetry": "Ag", "area_percent_of_strongest": 1, "kinetic_energy_and_motion": "Cl 46%, Se 26%"}, {"frequency_cm-1": 105, "symmetry": "Ag", "area_percent_of_strongest": 6, "kinetic_energy_and_motion": "Cl 36%, Y 29%, Se 17%"}, {"frequency_cm-1": 109, "symmetry": "Ag", "area_percent_of_strongest": 7, "kinetic_energy_and_motion": "Cl 55%, Se 17%"}, {"frequency_cm-1": 119, "symmetry": "Ag", "area_percent_of_strongest": 3, "kinetic_energy_and_motion": "Cl 57%, Rb 16%"}, {"frequency_cm-1": 129, "symmetry": "Ag", "area_percent_of_strongest": 7, "kinetic_energy_and_motion": "O 82%; turns SeO₃ groups"}, {"frequency_cm-1": 137, "symmetry": "Ag", "area_percent_of_strongest": 10, "kinetic_energy_and_motion": "Y 44%, Se 24%, Cl 22%"}, {"frequency_cm-1": 197, "symmetry": "Ag", "area_percent_of_strongest": 6, "kinetic_energy_and_motion": "O 46%, Y 28%, Se 23%"}, {"frequency_cm-1": 199, "symmetry": "Ag", "area_percent_of_strongest": 5, "kinetic_energy_and_motion": "Y 55%, O 36%"}, {"frequency_cm-1": 238, "symmetry": "Ag", "area_percent_of_strongest": 22, "kinetic_energy_and_motion": "Cl 83%"}, {"frequency_cm-1": 247, "symmetry": "Ag", "area_percent_of_strongest": 4, "kinetic_energy_and_motion": "Cl 53%, Y 41%"}, {"frequency_cm-1": 263, "symmetry": "Ag", "area_percent_of_strongest": 3, "kinetic_energy_and_motion": "O 51%, Cl 21%, Y 16%"}, {"frequency_cm-1": 267, "symmetry": "Ag", "area_percent_of_strongest": 8, "kinetic_energy_and_motion": "O 65%, Y 23%; stretches Y–O"}, {"frequency_cm-1": 385, "symmetry": "Ag", "area_percent_of_strongest": 2, "kinetic_energy_and_motion": "O 90%; bends SeO₃ groups"}, {"frequency_cm-1": 442, "symmetry": "Ag", "area_percent_of_strongest": 8, "kinetic_energy_and_motion": "O 82%, Se 17%; bends SeO₃ groups"}, {"frequency_cm-1": 495, "symmetry": "Ag", "area_percent_of_strongest": 18, "kinetic_energy_and_motion": "O 84%, Se 16%; bends SeO₃ groups"}, {"frequency_cm-1": 727, "symmetry": "Ag", "area_percent_of_strongest": 16, "kinetic_energy_and_motion": "O 86%; stretches Se–O antisymmetrically"}, {"frequency_cm-1": 777, "symmetry": "Ag", "area_percent_of_strongest": 25, "kinetic_energy_and_motion": "O 83%, Se 16%; stretches Se–O antisymmetrically"}, {"frequency_cm-1": 862, "symmetry": "Ag", "area_percent_of_strongest": 100, "kinetic_energy_and_motion": "O 92%; stretches Se–O symmetrically"}], "optical_modes_by_where_symmetry_allows_them": {"Raman": "24Ag", "infrared": "21Au"}, "mean_electronic_permittivity": 2.65}, "structure": {"cell": {"a": 6.585, "b": 6.991, "c": 8.833, "alpha": 80.98, "beta": 74.71, "gamma": 88.88}, "sites": [["Rb", "2i", 0.2349, 0.2188, 0.3847], ["Y", "2i", 0.1399, 0.7529, 0.9804], ["Se", "2i", 0.3689, 0.2601, 0.9117], ["Cl", "2i", 0.1048, 0.6875, 0.2889], ["Cl", "2i", 0.2438, 0.8293, 0.6654], ["O", "2i", 0.1829, 0.0765, 0.985], ["O", "2i", 0.1858, 0.4301, 0.9708], ["O", "2i", 0.4969, 0.7592, 0.9499]], "relaxed_in": "r²SCAN", "starting_structure": "a calculated one from the Materials Cloud three-dimensional crystals database, as copied in the data set Massive Atomic Diversity"}, "ground_state": {"method": "r²SCAN", "program": "dft", "energy_above_hull_meV_per_atom": 0, "magnetic_order": "none"}, "notes_on_the_results": {"notes": ["Its lines under 50 cm⁻¹ aren't counted among the strongest, in the shares or in the efficiencies. They lie close to the laser's own line, and their areas go nearly as the inverse square of an unsure frequency. As calculated, and in percent of the strongest line above 50 cm⁻¹, the area is under 1 at 37 cm⁻¹.", "In the vibration at 862 cm⁻¹, with the largest move of an atom taken as 0.1 Å, the first-order changes of length include +0.10 to +0.11 Å for Se–O (1.68 to 1.72 Å long), −0.09 to −0.01 Å for Y–O (2.28 to 2.42 Å long, and changing most at 2.28) and −0.03 Å for Rb–O (3.00 Å long).", "For the three strongest lines above 50 cm⁻¹, the sites with at least 15% of the kinetic energy are: O2 (33%), O3 (30%) and O1 (29%) in the Ag line at 862 cm⁻¹; Cl2 (56%) in the Ag line at 61 cm⁻¹; O3 (54%), O2 (16%) and Se (16%) in the Ag line at 777 cm⁻¹. An element's sites are numbered in the structure's order.", "Its harmonic spectrum, by frozen waves, leaves it unsettled whether any mode is imaginary. The lowest came out at 7i cm⁻¹ at q = (0, 1/2, 0)."]}, "run_times": {"this_property": ["r²SCAN DFPT Γ-point phonons, permittivity and Born charges with their ground state (16 atoms, 30 k-points, further k-points of its own for the field's response): 38 s on 16 vCPUs (AMD EPYC).", "r²SCAN DFPT Raman tensors and χ⁽²⁾ with their ground state (16 atoms, 18 k-points, 48-point k-mesh for the density and further k-points of its own for the field's response): 93 s on 16 vCPUs (Intel Xeon).", "Together these used 35 vCPU-minutes."]}}